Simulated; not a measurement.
{"formula": "C12H14Br2I4N2Pb", "space_group": "P2_1/c", "property": "band gap", "method": {"name": "HSE06, without phonons or spin–orbit coupling, but for the values that name the coupling", "program": "dft", "known_error": "In our tests on ten halides of Tl or Pb, HSE06 without spin–orbit coupling missed the measured gap by 0.3 eV on average, either way."}, "notes": ["The change that spin–orbit coupling makes to the gap is from HSE06 made self-consistent with it.", "HSE06's band edges weren't searched for again with the coupling, so its gap with that may really be narrower.", "In our tests on five halides of Tl or Pb, HSE06's gap with the coupling was 0.4 to 1.0 eV narrower than the measured one.", "Coordinates of k are in the reciprocal axes of the conventional cell."], "caution": "The crystal's structure or ground state is in some doubt; see the notes after the results.", "values": {"band_gap_eV": 2.84, "gap_type": "direct", "valence_top_at": "Γ", "conduction_bottom_at": "Γ", "least_direct_gap_eV": 2.84, "band_gap_with_spin_orbit_eV": 2.08, "least_direct_gap_with_spin_orbit_eV": 2.08}, "structure": {"cell": {"a": 15.439, "b": 8.04, "c": 9.081, "beta": 99.83}, "sites": [["N", "4e", 0.1817, 0.0046, 0.4656], ["H", "4e", 0.1324, 0.5625, 0.0023], ["H", "4e", 0.1698, 0.1297, 0.4839], ["H", "4e", 0.1775, 0.5103, 0.8516], ["H", "4e", 0.2361, 0.0347, 0.7585], ["H", "4e", 0.3164, 0.6203, 0.8493], ["H", "4e", 0.386, 0.5174, 0.3957], ["H", "4e", 0.4669, 0.6745, 0.9873], ["Pb", "2a", 0, 0, 0], ["C", "4e", 0.2689, 0.5395, 0.0467], ["C", "4e", 0.2865, 0.5119, 0.1995], ["C", "4e", 0.3317, 0.5997, 0.9689], ["C", "4e", 0.3706, 0.5415, 0.2768], ["C", "4e", 0.4161, 0.6297, 0.046], ["C", "4e", 0.4345, 0.5979, 0.1982], ["I", "4e", 0.0394, 0.6712, 0.1977], ["I", "4e", 0.2052, 0.0758, 0.0805], ["Br", "4e", 0.4477, 0.1231, 0.2011]], "relaxed_in": "r²SCAN+rVV10", "starting_structure": "a measured one from the Crystallography Open Database"}, "ground_state": {"method": "r²SCAN+rVV10", "program": "dft", "energy_above_hull_meV_per_atom": 166, "band_gap_eV": 2.52, "band_gap_with_spin_orbit_eV": 1.81, "magnetic_order": "none"}, "notes_on_the_results": {"notes": ["The conduction bands are as low at the zone-boundary point k = (0.5, 0, 0), to within 0.01 eV.", "The remaining notes are on the crystal's structure and ground state.", "The ground state's band edges weren't searched for again with spin–orbit coupling, so its gap with that may be too wide."]}, "run_times": {"this_property": ["HSE06 single point with band energies, 2 runs (70 atoms): 48 s (4 k-points, bands at 1 k-point) and 57 s (9 k-points, bands at 7 k-points) on 32 vCPUs (AMD EPYC).", "HSE06+SOC single point with band energies (70 atoms, 4 k-points, bands at 1 k-point): 2.6 min on 32 vCPUs (AMD EPYC).", "Together these used 2.3 vCPU-hours."]}}